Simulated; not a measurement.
{"formula": "SnHSe2", "space_group": "Pm", "property": "Mössbauer parameters", "of": {"nucleus": "119Sn"}, "method": {"name": "r²SCAN+rVV10", "program": "dft", "known_error": "In our tests its isomer shifts missed 27 measured ones by 0.12 mm/s on average, and its splittings were typically a quarter off, and too large for tin(II)."}, "notes": ["The parameters are for atoms at rest. Velocities are for the γ ray of 23.87 keV. The splitting has the sign of eQVzz, for the excited level's tabulated quadrupole moment Q of −132 mb (Stone, IAEA, INDC(NDS)-0833, 2021). A site's number counts its element's sites in the structure's order.", "The isomer shift is against CaSnO₃ or SnO₂, from the density at the nucleus by a straight line that is fitted to the measured shifts of 27 sites. How well it ranks similar crystals hasn't been tested.", "Spin–orbit coupling is left out, which can move the gradients at and beside Sn. In our tests it moved some heavy elements' by next to nothing, and Bi's in Bi₂Se₃ by over half."], "caution": "The crystal's structure or ground state is in some doubt; see the notes after the results.", "values": {"sites": {"Sn1": {"isomer_shift_mm_per_s": 3.94, "quadrupole_splitting_mm_per_s": -0.34, "Vzz_1e21_V_per_m2": 4.11, "asymmetry": 0.14, "Vzz_axis": "towards a neighbouring Se"}, "Sn2": {"isomer_shift_mm_per_s": 1.63, "quadrupole_splitting_mm_per_s": 0.85, "Vzz_1e21_V_per_m2": -9.85, "asymmetry": 0.46, "Vzz_axis": "at 30° to its shortest bond (to Se)"}}, "mean_isomer_shift_mm_per_s": 2.78}, "structure": {"cell": {"a": 6.721, "b": 4.143, "c": 7.149, "beta": 91.8}, "sites": [["Sn", "1a", 0, 0, 0], ["Sn", "1b", 0.4281, 0.5, 0.8228], ["H", "2c", 0.6122, 0.2456, 0.268], ["Se", "1a", 0.2636, 0, 0.6499], ["Se", "1a", 0.7507, 0, 0.3522], ["Se", "1b", 0.3019, 0.5, 0.1495], ["Se", "1b", 0.7944, 0.5, 0.779]], "relaxed_in": "r²SCAN+rVV10", "starting_structure": "a calculated one from the Alexandria database"}, "ground_state": {"method": "r²SCAN+rVV10", "program": "dft", "energy_above_hull_meV_per_atom": 130, "magnetic_order": "none"}, "notes_on_the_results": {"notes": ["By Löwdin's projections, Sn1's valence shell holds 1.94 s and 1.68 p electrons, of which the p orbital along the axis of Vzz holds 0.54 electrons, and the two across it 0.57 each on average; Sn2's valence shell holds 1.28 s and 2.05 p electrons, of which the p orbital along the axis of Vzz holds 0.70 electrons, and the two across it 0.67 each on average. These counts move charge from anions to cations, so they compare only between sites with like neighbours, and to about 0.03 electron. In our tests an imbalance of under 0.2 electron followed the gradient poorly. In a few test crystals an s electron was worth about +3.6 mm/s of shift, and a p electron −0.4.", "The remaining notes are on the crystal's structure and ground state.", "The crystal's relaxation moved far from the starting structure.", "In r²SCAN+rVV10, a gap as narrow as this crystal's is often half the real one, or less."]}, "run_times": {"this_property": ["r²SCAN+rVV10 single point with electric field gradients, 2 runs (8 atoms): 15 s (924 k-points) and 25 s (1,920 k-points) on 16 vCPUs (AMD EPYC).", "r²SCAN+rVV10 single point (8 atoms, 450 k-points): 22 s on 16 vCPUs (Intel Xeon).", "Together these used 17 vCPU-minutes."]}}